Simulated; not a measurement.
{"formula": "CoPa2ZrS5", "space_group": "Cmc2_1", "property": "Bader charges", "method": {"name": "r²SCAN, with Bader's analysis of the density", "program": "our DFT code", "known_error": "In our tests on over 100 crystals, our DFT code's and VASP's mean charges of an element differed by 0.01 e in the median, and by about 0.3 e at most, in perchlorates, where our DFT code's match a calculation with all the electrons."}, "notes": ["Sites are numbered by element in the order of the structure's list, and are given only where an element's atoms differ by 0.05 e or more.", "A Bader charge is not an oxidation state: in a salt it's usually smaller, and in an alloy it also counts how the atoms share the space.", "Our own script averages the atoms' charges, and gives any maximum of the density on a bond between two like atoms of a non-metal or metalloid to those atoms.", "Electrons between the atoms, as in an electride, count as an atom's unless the density has a maximum there.", "The values leave out spin–orbit coupling.", "The remaining notes are on the crystal's structure and ground state.", "Few compounds of Pa have been made, so a missing competing phase is likelier than usual.", "A partly filled 5f shell has several states in r²SCAN, and a calculation can end in one that is up to 0.1 eV per atom above the lowest, with another gap and another ranking of the magnetic orders. In our tests, r²SCAN's volumes for metals with moments on uranium, plutonium or americium ran from 6% too small to 15% too large.", "The ground state's moments on protactinium are the spins alone, without the orbital moments that spin–orbit coupling brings. The real moments on protactinium, and their order, may be quite different, and in many such metals they vanish.", "DFT can miss strong correlation in the 5f bands of protactinium, so the real states at the Fermi level may be quite different.", "r²SCAN can give a metal moments that are too large, or that the real one lacks, and can choose the wrong order.", "r²SCAN puts the magnetic metals Cr, Fe and Co too low in energy beside many of their compounds, so this crystal's energy above the hull may be too high."], "caution": "The crystal's structure or ground state is in some doubt; see the notes after the results.", "values": {"mean_charges_e": {"Co": 0.18, "Pa": 1.98, "Zr": 1.88, "S": -1.2}, "charges_of_unlike_sites_e": {"S1": -1.17, "S2": -1.26, "S3": -1.27, "S4": -1.27, "S5": -1.05}, "mean_basin_volumes_Å3": {"Co": 11.6, "Pa": 19.3, "Zr": 13.1, "S": 20.9}}, "structure": {"cell": {"a": 3.638, "b": 16, "c": 11.545}, "sites": [["Co", "4a", 0, 0.0582, 0], ["Pa", "4a", 0, 0.3809, 0.2858], ["Pa", "4a", 0, 0.3914, 0.9316], ["Zr", "4a", 0, 0.3279, 0.6026], ["S", "4a", 0, 0.0037, 0.3352], ["S", "4a", 0, 0.1612, 0.605], ["S", "4a", 0, 0.1881, 0.9468], ["S", "4a", 0, 0.1948, 0.2679], ["S", "4a", 0, 0.4859, 0.5986]], "relaxed_in": "r²SCAN", "starting_structure": "a calculated one from the Alexandria database"}, "ground_state": {"method": "r²SCAN", "program": "our DFT code", "energy_above_hull_meV_per_atom": 59, "magnetic_order": "antiferromagnetic", "kind_of_order_is_decided_in_this_method": false}, "notes_on_the_results": {"notes": ["The remaining notes are on the crystal's structure and ground state.", "The magnetic order is undecided, since the lowest states are too close to rank with confidence."]}, "run_times": {"this_property": ["Our DFT code, r²SCAN single point with Bader charges (18 atoms, 375 k-points, spin-polarised): 6.5 min on 16 vCPUs (Intel Xeon)."]}}